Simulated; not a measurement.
{"formula": "Rb2NaPuO4", "space_group": "P2/m", "property": "relaxed structure and formation energy", "method": {"name": "r²SCAN", "program": "dft", "known_error": "On compounds of Pa to Cm in our tests, with or without rVV10, it missed over 50 measured formation enthalpies by 0.07 to 0.08 eV per atom and 147 volumes by 2.2% on average."}, "notes": ["A learned potential took the relaxation's first steps, and DFT finished it. No distortion of lower symmetry was looked for, except any that an order of spins or orbitals brings, so the crystal may be unstable against one.", "The values with spin–orbit coupling rest on a further run, with no atom moved and the spins started along c. All the others leave it out. With Pa to Cm we haven't tested the coupling's effect on the formation energy against measurement, and it can differ much between functionals and between programs.", "The hull is built from a list of measured and predicted phases of these elements, in the same method. Most of those were relaxed by a learned potential and then loosely by DFT, which in a few left the potential's cell as it was.", "In our tests the cohesive energies of Th to Cm missed by up to 1 eV per atom.", "The density takes Pu's mass number as 244.", "A label such as Rb1 counts that element's sites, in the structure's order.", "The formation energy is relative to bcc Rb, bcc Na, distorted δ-Pu (not its usual form, antiferromagnetic in r²SCAN, unlike the real metal) and O₂ molecules.", "Our list of phases has no other structure of this formula, so none was compared.", "A partly filled 5f shell has several states in r²SCAN, and a calculation can end in one that is up to 0.1 eV per atom above the lowest, with another gap and another ranking of the magnetic orders.", "The moments on plutonium are the spins alone, without the orbital moment, which opposes the spin and is usually as large or larger. The real moments on plutonium, and their order, may be quite different, or they may vanish.", "Plutonium has no stable isotope, so this crystal is radioactive.", "Its gap is called direct or indirect in the zone of the magnetic cell, which is twice as large as the crystal's primitive cell and folds its bands. r²SCAN puts the filled 5f levels of plutonium too high and the empty ones too low, so the real gap may be much wider than r²SCAN's, as it was by 1.5 to 2 eV in our tests of three dioxides.", "r²SCAN can choose the wrong magnetic order, or give one to a crystal that really has none."], "structure": {"cell": {"a": 5.981, "b": 3.558, "c": 6.716, "beta": 107.49}, "sites": [["Rb", "1a", 0, 0, 0], ["Rb", "1e", 0.5, 0.5, 0], ["Na", "1f", 0, 0.5, 0.5], ["Pu", "1g", 0.5, 0, 0.5], ["O", "2m", 0.2867, 0, 0.6739], ["O", "2n", 0.2924, 0.5, 0.3165]], "relaxed_in": "r²SCAN", "before_relaxation": {"source": "a calculated one from the Alexandria database", "space_group": "P2/m", "cell": {"a": 6.105, "b": 3.559, "c": 6.801, "beta": 107.99}, "sites": [["Rb", "1a", 0, 0, 0], ["Rb", "1e", 0.5, 0.5, 0], ["Na", "1f", 0, 0.5, 0.5], ["Pu", "1g", 0.5, 0, 0.5], ["O", "2m", 0.289, 0, 0.6738], ["O", "2n", 0.2965, 0.5, 0.3166]]}}, "values": {"formation_energy_eV_per_atom": -2.315, "energy_above_hull_meV_per_atom": 0, "cohesive_energy_eV_per_atom": 4.46, "band_gap_eV": 1.28, "gap_is_direct": false, "least_direct_gap_eV": 1.3, "density_g_per_cm3": 6.12, "volume_Å3_per_atom": 17.04, "magnetic_order": "antiferromagnetic", "kind_of_order_is_decided_in_this_method": true, "net_moment_μB_per_formula_unit": 0.0, "formation_energy_with_spin_orbit_eV_per_atom": -2.35, "band_gap_with_spin_orbit_eV": 1.2, "dimensions_of_bonding": 3, "is_polar": false, "nearest_neighbours_Å": {"Pu–O": 1.97, "Na–O": 2.42, "Rb–O": 2.77}, "neighbours": {"Rb1": "6 O (4 at 2.92 and 2 at 3.16 Å) [RbO₆ octahedron, angles 75 to 105°]", "Rb2": "6 O (2 at 2.77 and 4 at 2.81 Å)", "Na": "6 O (2 at 2.42 and 4 at 2.50 Å) [NaO₆ octahedron, angles 75 to 105°]", "Pu": "6 O (2 at 1.97 and 4 at 2.30 Å, the nearest two 180° apart) [PuO₆ octahedron, uneven bonds, angles 79 to 101°]", "O1": "1 Pu at 1.97 Å, 2 Na at 2.50 Å and 3 Rb (2 at 2.81 and 1 at 3.16 Å)", "O2": "2 Pu at 2.30 Å, 1 Na at 2.42 Å and 3 Rb (1 at 2.77 and 2 at 2.92 Å)"}, "shortest_distances_of_other_pairs_Å": {"Rb–Rb": 3.48, "Na–Pu": 3.48, "Na–Na": 3.56, "Pu–Pu": 3.56, "Rb–Na": 3.77, "Rb–Pu": 3.77}, "lowest_mixture_of_other_formulas": [{"formula": "Rb3PuO4", "space_group": "P2/c", "share_of_atoms": 0.667, "formation_energy_eV_per_atom": -2.263, "structure_is_from": "Alexandria"}, {"formula": "Na3PuO4", "space_group": "Fmmm", "share_of_atoms": 0.333, "formation_energy_eV_per_atom": -2.416}], "energy_above_that_mixture_meV_per_atom": -1}, "notes_on_the_results": {"notes": ["Through its 6 O, Na shares edges with 2 Na and 4 Pu. Through its 6 O, Pu shares edges with 4 Na and 2 Pu. That count leaves out Rb."]}, "run_times": {"relaxation_and_ground_state": ["The learned potential PET-OMat, first guess at the structure, which DFT may not use (8 atoms): 6 s on 4 vCPUs (AMD EPYC).", "r²SCAN single point, 10 runs (8 atoms): from 12 s (140 k-points, light settings) to 54 s (140 k-points, spin-polarised, light settings) on 4 vCPUs (Intel Xeon), summing to 7.0 min.", "r²SCAN single point, 27 runs (spin-polarised): from 15 s (16 atoms, 72 k-points, light settings) to 1.7 min (32 atoms, 40 k-points, light settings) on 16 vCPUs, summing to 17 min.", "r²SCAN relaxation, 2 runs (spin-polarised): 47 s (8 atoms, 140 k-points, 7 steps) and 51 s (16 atoms, 48 k-points, 5 steps) on 16 vCPUs (Intel Xeon).", "r²SCAN single point with band energies, 2 runs (16 atoms, 147 k-points, spin-polarised): 54 s (bands at 77 k-points) and 61 s (bands at 26 k-points) on 16 vCPUs (Intel Xeon).", "r²SCAN single point with band energies (16 atoms, 24 k-points, bands at 11 k-points, spin-polarised): 29 s on 4 vCPUs (AMD EPYC).", "r²SCAN+SOC single point with band energies (16 atoms, 24 k-points, bands at 11 k-points): 1.8 min on 16 vCPUs (Intel Xeon).", "Together these used 6.5 vCPU-hours."]}}